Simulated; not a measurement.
{"material": "bilayer PdS₂", "family": "van der Waals bilayers", "design": {"layer": "PdS2"}, "joint": "bilayer PdS₂", "method": "Two layers in vacuum, at 0 K, with their atoms and lattice relaxed in r²SCAN+rVV10 (PAW, 500 eV, and 700 eV for the lattice). They are also pressed up to 1.2 Å closer and relaxed again, and the lower minimum is kept. Stiffnesses are those between the layers' centres of mass, with each plane of atoms free to move as a whole, and that for shear is the mean of two directions. The parted layers keep the joint's lattice. Where a crystal has two unlike gaps that alternate, only one is calculated. Band gaps are found on a k-mesh, where any spin–orbit shift is r²SCAN's, and any shift to HSE06 is interpolated from a mesh that may be coarser. Energies and forces have no spin–orbit coupling or dipole correction. No other stacking, magnetic order or charge-density wave is sought.", "check_against_measurements": {"summary": "Against the shear modes of few-layer graphene, hBN and 18 stacks of chalcogenides, measured by Raman scattering or pump and probe, the mean shear stiffness was 38% off in a change between two of them, and it met the check's bar only without Bi₂Te₃ (Zhao et al., 2014), which had been set aside beforehand. It was too low in every case, and by 26 to 62% in the tellurides, among them MnBi₂Te₄ (Bartram et al., 2022), the only magnet or ternary, and one crystal's softer direction was threefold off (Froehlicher et al., 2017). Against breathing modes the normal stiffness was too low in 17 of 20 crystals, and most of its error is from Bi₂Te₃ and MnBi₂Te₄, whose measurements others contradict. The gap was 0.15 Å wider on average than 26 bulk crystals' (Crystallography Open Database), or 0.08 Å without the four whose outermost atoms are pnictogens. The work of separation missed its bar, and at 0.19 J/m² off in a change did no better than predicting none.", "properties": {"shear stiffness": {"bar": "met", "least_change_taken_as_resolved": "40%"}, "normal stiffness": {"bar": "missed, with an error in a change of 76% on all 20 crystals, against a bar of 28%, and 104% for predicting no change", "least_change_taken_as_resolved": "80%"}, "gap between the layers": {"bar": "missed, with an error in a change of 0.33 Å, against a bar of 0.15, and 0.64 for predicting no change", "least_change_taken_as_resolved": "0.35 Å"}}, "failed": {"work of separation": "an error in a change of 0.19 J/m², against a bar of 0.10 and 0.19 for predicting no change"}}, "start": "The layers began as they lie in a measured crystal (the Crystallography Open Database's entry 2310589; Grønvold and Røst, Acta Crystallographica 10, 329, 1957). Their gap began at 2.64 Å. Once relaxed, they were pressed 0.7 Å closer and relaxed again, which led to the same energy, within 0.002 J/m².", "spins": "The calculation has no spin polarisation.", "k_mesh": [10, 10], "values": {"normal_stiffness_GPa_per_nm": 80.6, "breathing_mode_per_cm": 49.0, "breathing_mode_share_of_rigid_motion": 0.99, "shear_stiffness_GPa_per_nm": 23.1, "shear_modes_per_cm": [23.2, 29.1], "gap_between_outermost_nuclei_angstrom": 2.507, "nearest_atoms": "Pd–S", "nearest_distance_angstrom": 3.2, "work_of_separation_J_per_m2": 0.407, "rigid_pull_angstrom_and_J_per_m2": [[-0.3595, 0.0961], [-0.1795, 0.0194], [0.0005, 0.0], [0.1805, 0.0131], [0.3605, 0.0434], [0.5405, 0.0815], [0.7205, 0.1216], [0.9005, 0.1605], [1.0805, 0.1961]], "one_layer_as_it_lies_in_the_joint": {"method": "HSE06 plus r²SCAN's spin–orbit shift", "band_gap_eV": 2.15}, "bilayer": {"method": "HSE06 plus r²SCAN's spin–orbit shift", "band_gap_eV": 1.66}}, "structure_before_relaxing": {"lattice_angstrom": [[5.46, 0.0, 0.0], [0.0, 5.541, 0.0], [0.0, 0.0, 19.44]], "symbols": ["Pd", "S", "S", "S", "S", "Pd", "Pd", "S", "S", "S", "S", "Pd"], "positions_angstrom": [[0.0, 0.0, 7.837], [2.146, 4.92, 8.402], [4.876, 3.391, 7.272], [0.584, 2.15, 8.402], [3.314, 0.621, 7.272], [2.73, 2.77, 7.837], [2.73, 0.0, 11.603], [3.314, 2.15, 11.038], [4.876, 4.92, 11.038], [0.584, 0.621, 12.168], [2.146, 3.391, 12.168], [0.0, 2.77, 11.603]], "layer": [0, 0, 0, 0, 0, 0, 1, 1, 1, 1, 1, 1]}, "structure": {"lattice_angstrom": [[5.4476, 0.0, 0.0], [0.0, 5.5427, 0.0], [0.0, 0.0, 19.44]], "symbols": ["Pd", "S", "S", "S", "S", "Pd", "Pd", "S", "S", "S", "S", "Pd"], "positions_angstrom": [[-0.014, -0.004, 7.876], [2.158, 4.933, 8.466], [4.88, 3.385, 7.203], [0.566, 2.162, 8.466], [3.291, 0.614, 7.203], [2.738, 2.767, 7.876], [2.71, -0.004, 11.564], [3.29, 2.162, 10.973], [4.882, 4.933, 10.973], [0.568, 0.614, 12.237], [2.156, 3.385, 12.237], [0.014, 2.767, 11.564]], "layer": [0, 0, 0, 0, 0, 0, 1, 1, 1, 1, 1, 1]}, "run_times": ["r²SCAN+rVV10 relaxation of the lattice in the DFT code, 2 runs (12 atoms): 165 to 277 s each on 16 vCPUs (AMD EPYC, Intel Xeon).", "r²SCAN+rVV10 relaxation (12 atoms): 14 s on 16 vCPUs (AMD EPYC).", "r²SCAN+rVV10 relaxation, 2 runs (6 atoms): 101 to 104 s each on 4 vCPUs (AMD EPYC).", "r²SCAN+rVV10 single points, 6 runs (12 atoms): 66 to 233 s each on 16 vCPUs (AMD EPYC).", "r²SCAN+rVV10 band edges, 4 runs (6 to 12 atoms): 5 to 15 s each on 16 vCPUs (AMD EPYC).", "r²SCAN spin–orbit band edges, 2 runs (6 to 12 atoms): 47 to 185 s each on 16 vCPUs (AMD EPYC).", "HSE06 band edges, 2 runs (6 to 12 atoms): 13 to 71 s each on 16 vCPUs (AMD EPYC, Intel Xeon)."]}